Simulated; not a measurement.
{"formula": "Nb2CoB2", "space_group": "Immm", "property": "Bader charges", "method": {"name": "r²SCAN, with Bader's analysis of the density", "program": "our DFT code", "known_error": "In our tests on over 100 crystals, our DFT code's and VASP's mean charges of an element differed by 0.01 e in the median, and by about 0.3 e at most, in perchlorates, where our DFT code's match a calculation with all the electrons."}, "notes": ["A Bader charge is not an oxidation state: in a salt it's usually smaller, and in an alloy it also counts how the atoms share the space.", "Our own script averages the atoms' charges, and gives any maximum of the density on a bond between two like atoms of a non-metal or metalloid to those atoms.", "Electrons between the atoms, as in an electride, count as an atom's unless the density has a maximum there.", "The remaining notes are on the crystal's structure and ground state.", "r²SCAN puts the magnetic metals Cr, Fe and Co too low in energy beside many of their compounds, so one that has been made can seem unstable, most of all where that element is among its competing phases.", "r²SCAN can give a metal moments that are too large, or that the real one lacks, and can choose the wrong order."], "values": {"mean_charges_e": {"Nb": 1.22, "Co": -0.41, "B": -1.02}, "mean_basin_volumes_Å3": {"Nb": 12.4, "Co": 11.5, "B": 9.6}}, "structure": {"cell": {"a": 3.249, "b": 4.669, "c": 7.296}, "sites": [["Nb", "4i", 0, 0, 0.2923], ["Co", "2b", 0, 0.5, 0.5], ["B", "4g", 0, 0.2997, 0]], "relaxed_in": "r²SCAN", "starting_structure": "a calculated one, made by putting other elements into a structure from the Materials Project or the Crystallography Open Database and relaxing it with the learned potential PET-OMat"}, "ground_state": {"method": "r²SCAN", "program": "our DFT code", "energy_above_hull_meV_per_atom": 42, "magnetic_order": "antiferromagnetic"}, "repeats": [{"of": "Bader's analysis", "report": ["The program critic2 divided VASP's r²SCAN density of our DFT code's structure among the atoms by Bader's method.", "Bader charges, in e, as each element's mean: Nb +1.20, Co −0.41 and B −1.00."]}], "run_times": {"this_property": ["Our DFT code, r²SCAN single point with Bader charges (10 atoms, 960 k-points, spin-polarised): 20 s on 16 vCPUs (AMD EPYC)."]}}